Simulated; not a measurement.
{"formula": "ScNiAl2", "space_group": "Cmcm", "property": "electron–phonon coupling and superconductivity", "method": {"name": "Harmonic phonons and their coupling to the electrons by linear response in r²SCAN, without spin–orbit coupling, and then the isotropic Eliashberg equations, with an assumed μ* of 0.13, the conventional value (arXiv:cond-mat/9604124), which we take at the phonons' root mean square energy", "program": "dft", "known_error": "In our tests on 39 superconductors it gave 0.3 to 5.5 times the measured transition temperature, and typically 1.3 times, on 20 its λ was typically 1.5 times the value inferred from experiment, and a few metals that hardly superconduct, or don't, got transitions of up to 12 K."}, "notes": ["The mesh of phonons stands for a supercell 12 Å wide. The electrons' smearing of 0.4 eV, with which the phonons were calculated, can hide a weak charge-density wave. For the sums over the Fermi surface, the phonons and their coupling were interpolated onto a much denser mesh.", "With an eighth of the points on the mesh for the Fermi surface, λ comes out within 1%. The full mesh's density of states is within 3% of the converged one. The phonons' own mesh wasn't refined. At q = (0, 0, 0.5), q = (0, 1, 0.5) and q = (0.5, 0.5, 0) in the reciprocal axes of the cell that is given, where a distortion would double the primitive cell, the phonons are merely interpolated, so an instability there could be missed.", "A transition temperature of zero means that none was found down to 0.1 K."], "structure": {"cell": {"a": 3.99, "b": 9.498, "c": 6.656}, "sites": [["Sc", "4c", 0, 0.0662, 0.25], ["Ni", "4c", 0, 0.7897, 0.25], ["Al", "8f", 0, 0.3518, 0.0513]], "relaxed_in": "r²SCAN", "starting_structure": "a calculated one from the Materials Project"}, "values": {"electron_phonon_coupling_lambda": 0.25, "lambda_by_the_element_that_moves": {"Sc": 0.08, "Ni": 0.07, "Al": 0.1}, "three_lowest_branches_share_of_lambda_percent": 23, "most_strongly_coupled_share_of_the_zone_that_gives_half_of_lambda_percent": 41, "superconducting_temperature_K": 0.0, "superconducting_temperature_at_other_mu_star_K": {"0.10": 0, "0.16": 0}, "superconducting_temperature_anisotropic_K": 0.0, "sommerfeld_coefficient_with_phonon_enhancement_mJ_per_K2_per_mol_of_formula_units": 4.7, "states_of_both_spins_at_fermi_level_per_eV_per_atom": 0.4, "plasma_energy_eV": 4.1, "root_mean_square_fermi_speed_1e6_m_per_s": 0.5, "coupling_weighted_logarithmic_mean_phonon_energy_meV": 23, "coupling_weighted_root_mean_square_phonon_energy_meV": 27, "lambda_times_mean_square_phonon_energy_meV2": 180, "phonon_energy_below_which_half_of_lambda_lies_meV": 24, "highest_phonon_energy_meV": 48}, "ground_state": {"method": "r²SCAN", "program": "dft", "energy_above_hull_meV_per_atom": 0, "magnetic_order": "none"}, "run_times": {"this_property": ["r²SCAN single point, 2 runs (8 atoms): 4 s (72 k-points) and 20 s (800 k-points) on 4 vCPUs (Intel Xeon 6975P-C).", "r²SCAN relaxation (8 atoms, 288 k-points, 6 steps): 13 s on 4 vCPUs (AMD EPYC 9R45).", "r²SCAN DFPT electron–phonon coupling with its ground state, Boltzmann resistivity and Eliashberg equations (8 atoms, 324 k-points, 12-point q-mesh, 6,144-point fine k- and q-mesh): 60 min on 60 vCPUs (Intel Xeon).", "Together these used 60 vCPU-hours."]}}